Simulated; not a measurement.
{"formula": "K2Li3GaO4", "space_group": "P2_1/c", "property": "electric field gradients and quadrupole couplings", "method": {"name": "r²SCAN", "program": "dft", "known_error": "In our tests on 74 crystals, 83 quadrupole couplings of various elements lay typically 10% from the measured ones, and within 25% four times in five, though small ones can be far off."}, "notes": ["The gradients are for atoms at rest. Vzz is the tensor's principal value of largest size. A coupling is the size of eQVzz/h, for the isotope's tabulated quadrupole moment Q (Stone, IAEA, INDC(NDS)-0833, 2021). A site's number counts its element's sites in the structure's order.", "The remaining notes are on the crystal's structure and ground state.", "The gap in r²SCAN is typically 20 to 30% too narrow, by our tests."], "values": {"sites": {"K1": {"Vzz_1e21_V_per_m2": 2.64, "asymmetry": 0.7, "isotope": "39K", "quadrupole_coupling_size_MHz": 3.85, "highest_NQR_line_MHz": 2.08}, "K2": {"Vzz_1e21_V_per_m2": -1.74, "asymmetry": 0.4, "isotope": "39K", "quadrupole_coupling_size_MHz": 2.54, "highest_NQR_line_MHz": 1.3}, "Li1": {"Vzz_1e21_V_per_m2": 0.25, "asymmetry": 0.59, "isotope": "7Li", "quadrupole_coupling_size_MHz": 0.241, "highest_NQR_line_MHz": 0.127}, "Li2": {"Vzz_1e21_V_per_m2": 0.178, "asymmetry": 0.31, "isotope": "7Li", "quadrupole_coupling_size_MHz": 0.172, "highest_NQR_line_MHz": 0.088}, "Li3": {"Vzz_1e21_V_per_m2": 0.29, "asymmetry": 0.25, "isotope": "7Li", "quadrupole_coupling_size_MHz": 0.282, "highest_NQR_line_MHz": 0.143}, "Ga": {"Vzz_1e21_V_per_m2": 3.04, "asymmetry": 0.33, "Vzz_axis": "towards a neighbouring O", "isotope": "69Ga", "quadrupole_coupling_size_MHz": 12.6, "highest_NQR_line_MHz": 6.39}, "O1": {"Vzz_1e21_V_per_m2": 5.03, "asymmetry": 0.2, "isotope": "17O", "quadrupole_coupling_size_MHz": 3.12, "highest_NQR_line_MHz": 0.927}, "O2": {"Vzz_1e21_V_per_m2": 6.02, "asymmetry": 0.42, "isotope": "17O", "quadrupole_coupling_size_MHz": 3.72, "highest_NQR_line_MHz": 1.08}, "O3": {"Vzz_1e21_V_per_m2": 5.78, "asymmetry": 0.31, "isotope": "17O", "quadrupole_coupling_size_MHz": 3.58, "highest_NQR_line_MHz": 1.06}, "O4": {"Vzz_1e21_V_per_m2": 6.26, "asymmetry": 0.21, "isotope": "17O", "quadrupole_coupling_size_MHz": 3.88, "highest_NQR_line_MHz": 1.15}}}, "structure": {"cell": {"a": 5.513, "b": 8.754, "c": 10.902, "beta": 111.55}, "sites": [["K", "4e", 0.2031, 0.0076, 0.3612], ["K", "4e", 0.2192, 0.2254, 0.6077], ["Li", "4e", 0.1185, 0.738, 0.7013], ["Li", "4e", 0.1269, 0.009, 0.9297], ["Li", "4e", 0.4068, 0.5363, 0.2968], ["Ga", "4e", 0.3983, 0.7112, 0.5634], ["O", "4e", 0.2425, 0.5509, 0.6233], ["O", "4e", 0.2466, 0.1773, 0.8572], ["O", "4e", 0.2673, 0.6895, 0.3809], ["O", "4e", 0.2818, 0.6089, 0.1146]], "relaxed_in": "r²SCAN", "starting_structure": "a calculated one from the Materials Project"}, "ground_state": {"method": "r²SCAN", "program": "dft", "energy_above_hull_meV_per_atom": 0, "magnetic_order": "none"}, "notes_on_the_results": {"notes": ["By Löwdin's projections, Ga's p orbital along the axis of Vzz holds 0.50 electrons, and the two across it 0.50 each on average. These counts move charge from anions to cations, so they compare only between sites with like neighbours, and to about 0.03 electron. In our tests an imbalance of under 0.2 electron followed the gradient poorly."]}, "run_times": {"this_property": ["r²SCAN single point with electric field gradients (40 atoms, 84 k-points): 16 s on 16 vCPUs (AMD EPYC).", "r²SCAN single point (40 atoms, 84 k-points): 22 s on 16 vCPUs (AMD EPYC).", "Together these used 10 vCPU-minutes."]}}